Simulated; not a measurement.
{"material": "amorphous Ge₄₃Ag₁₉Te₃₈", "nominal_atomic_percent": {"Ag": 19.0, "Ge": 43.0, "Te": 38.0}, "how_its_cells_were_made": "The learned potential PET-MAD-S 1.6 cooled 6 melts of about 100 atoms (starting temperature 900 to 1100 K) at 7.3 to 8.6 K/ps, under 1 GPa and with its pressure corrected to DFT's, to 45% of their starting temperature, and then to 300 K in a few ps. VASP, in r²SCAN+rVV10 without spin, then relaxed each glass's atoms and volume at 0 K. The melts were cooled under a load, which was chosen to bring six trial glasses near their measured densities. So fast a quench leaves more disorder than a real glass has, and the composition may really crystallise or unmix.", "cell": "Number 1 of 6. One cell's values scatter about the glass's.", "atoms_in_the_cell": {"Ag": 18, "Ge": 42, "Te": 37}, "structure": {"method": "A learned potential's quench, last relaxed in r²SCAN+rVV10 by our DFT code.", "cubic_cell_side_angstrom": 13.764, "positions_angstrom": {"Ag": [[6.88, 0.94, 12.67], [7.62, 10.81, 2.24], [9.63, 7.15, 11.48], [3.39, 3.04, 11.82], [2.44, 4.57, 2.48], [10.1, 3.33, 6.08], [12.64, 4.41, 4.96], [4.38, 12.86, 8.54], [5.12, 9.79, 3.28], [1.32, 7.4, 5.08], [1.85, 3.96, 8.01], [2.12, 2.2, 3.98], [0.06, 6.18, 8.65], [11.04, 5.63, 9.41], [5.43, 3.07, 0.12], [8.74, 12.99, 0.55], [10.3, 0.61, 6.95], [11.4, 13.09, 4.36]], "Ge": [[5.18, 12.29, 3.86], [5.23, 5.32, 1.44], [9.17, 1.22, 9.33], [5.29, 7.57, 11.06], [0.05, 9.74, 13.49], [0.22, 2.12, 13.65], [9.42, 2.48, 11.63], [2.41, 9.23, 9.53], [8.06, 3.12, 13.67], [5.82, 2.78, 8.47], [11.05, 0.65, 11.97], [2.7, 12.28, 12.35], [8.19, 11.43, 11.79], [10.83, 6.44, 5.4], [0.19, 10.28, 9.49], [7.21, 8.07, 3.29], [13.06, 1.96, 11.37], [1.91, 8.2, 1.09], [12.55, 10.73, 5.73], [7.75, 3.78, 7.17], [8.05, 1.19, 5.67], [0.8, 1.98, 9.35], [6.7, 5.6, 3.42], [0.58, 6.01, 11.33], [8.87, 5.57, 13.39], [11.8, 10.78, 0.9], [12.27, 2.55, 1.71], [1.25, 12.31, 2.42], [5.91, 0.48, 2.38], [10.29, 9.12, 8.59], [9.2, 7.42, 7.11], [9.69, 2.26, 1.68], [2.71, 11.72, 6.9], [2.36, 7.43, 7.84], [4.09, 4.3, 9.38], [12.96, 10.95, 3.18], [10.18, 5.87, 1.8], [8.2, 10.78, 4.89], [5.78, 2.16, 4.69], [1.68, 0.14, 0.42], [12.41, 8.25, 9.66], [0.28, 11.75, 7.46]], "Te": [[8.18, 9.2, 10.21], [11.56, 13.4, 0.57], [3.21, 9.28, 5.93], [12.72, 8.13, 6.49], [3.0, 10.63, 1.37], [12.69, 5.18, 2.26], [13.14, 0.46, 7.58], [3.54, 1.62, 1.62], [3.89, 7.12, 2.99], [1.69, 4.64, 5.27], [8.28, 5.75, 8.97], [7.05, 8.69, 6.17], [5.67, 4.71, 11.52], [2.6, 7.83, 11.77], [11.54, 4.14, 11.77], [9.04, 4.15, 3.52], [6.62, 12.59, 6.16], [8.98, 0.22, 3.26], [2.86, 0.64, 10.52], [13.11, 1.46, 3.93], [6.89, 7.19, 0.41], [4.66, 10.44, 9.95], [1.61, 4.39, 13.48], [0.01, 11.8, 11.63], [4.19, 1.54, 6.79], [13.61, 8.37, 2.87], [9.99, 8.06, 3.31], [10.17, 11.46, 6.69], [12.32, 3.9, 7.67], [2.63, 13.13, 4.59], [12.4, 7.73, 12.41], [10.27, 12.54, 10.34], [6.03, 12.48, 0.26], [4.86, 6.74, 8.46], [9.41, 9.94, 0.13], [6.6, 0.65, 9.91], [5.69, 4.74, 5.67]]}}, "density": {"method": "The volume that VASP's r²SCAN+rVV10 gave after the learned potential's quench.", "known_error": "It was about 4% under the measured density in 32 chalcogenide glasses and films.", "g_per_cm3": 6.19}, "thermal_conductivity": {"method": "Calculated by the harmonic theory of Allen and Feldman, in r²SCAN+rVV10 without spin, by our plane-wave PAW DFT code. That relaxed the cell's atoms again at its volume, to 0.003 eV/Å, and found its force constants by perturbation theory, at 420 eV and Γ. They were interpolated to 4×4×4 wavevectors. The long-ranged forces of the Born charges are left out in this cell, where the filled and empty levels at that k-point, which may be a defect's, lie within 0.5 eV, and the levels there are smeared by 0.05 eV. A mode's diffusivity sums its couplings to the others by the heat flux, and we gave that sum's delta function a Gaussian's standard deviation of 0.34 meV, which is four spacings of the lower half of the modes. The modes have Bose–Einstein statistics, and the structure is frozen at every temperature. Anharmonicity, the long free paths of sound waves, any electrons' heat and a film's interfaces are left out.", "known_error": "It usually reads low, and it failed its check on changes. For about 35 chalcogenide glasses and films at room temperature, it gave a median of about 0.75 of the measured value, and 0.6 to 1.15 for eight in ten. Most bulk selenides read about 0.7, as did Ge₂Sb₂Te₅, the best-measured film, while one laboratory's films and two Te-rich glasses mostly read high. It followed the changes among bulk Ge–Ga–Se glasses, but among like tellurides it did worse than assuming none. Other temperatures are unchecked, and many such glasses soften or crystallise below 600 K.", "at_300_k_w_per_m_k": 0.196, "along_x_y_and_z_at_300_k_w_per_m_k": [0.185, 0.204, 0.2], "by_temperature_w_per_m_k": {"100 K": 0.181, "150 K": 0.19, "200 K": 0.193, "250 K": 0.195, "300 K": 0.196, "400 K": 0.197, "500 K": 0.198, "600 K": 0.198}}, "run_times": ["r²SCAN+rVV10 relaxation, perturbation theory and Allen–Feldman sums in our DFT code (97 atoms): 2,976 s on 16 vCPUs (AMD EPYC)."]}